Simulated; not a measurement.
{"material": "amorphous Al₀.₉Si₀.₁O₁.₅₅ on 4H-SiC", "family": "amorphous insulators on GaN and silicon carbide", "design": {"channel": "4H-SiC", "host": "Al", "guest": "Si", "share": 0.1, "nitrogen": 0}, "what": "one cell of amorphous Al₀.₉Si₀.₁O₁.₅₅", "formula": "Al44O76Si5", "method": "Quenched from the melt with the learned potential PET-MAD, which also gave the vibrations, and relaxed with its cell in r²SCAN (our DFT code). The gap with vibrations is from one snapshot, so its difference from the gap at rest is noisy. A gap is at Γ. It passes over one filled level for every 20 anions, and up to as many empty ones that are spread over fewer than ten atoms. Our DFT code is version 0.2.0, and VASP is version 6.6.1, in our patched build r10. PET-MAD gives forces in two ways, as the gradient of its energy and by a quicker direct prediction, which needn't agree with it. This cell was quenched with the gradient, and the glasses in the method's own check against measurements with the direct forces. The optical permittivity is from r²SCAN in VASP.", "check_against_measurements": {"summary": "Barriers for holes were compared with 18 photoemission values from three groups, mostly of simple oxides on GaN. A change of insulator within one group's values was 0.63 eV off, against 1.03 eV for predicting no change, but among the metal oxides alone it was hardly better than predicting no change. Barriers for electrons failed the same check (1.6 eV off, no better than no change), and oxynitrides, the interface's own dipole and the other properties are unchecked.", "properties": {"barrier for holes": {"bar": "missed, with an error in a change of 0.63 eV, where 0.5 was allowed and predicting no change gives 1.03", "least_change_taken_as_resolved": "0.65 eV"}}, "failed": {"barrier for electrons": "an error in a change of 1.63 eV, against a bar of 0.50 and 1.60 for predicting no change"}}, "known_limit": "Against 12 measured cases on GaN and SiC, ten of this method's conduction edges were within about 0.8 eV, as often high as low. MgO's was about 3 eV too low, and that of an oxide of Al and Ti 1.5 eV too high. So a change in the barrier for electrons between insulators was no better than predicting none.", "caveats": ["By our own rule, a cell is partly crystallised if its cations' strongest Bragg peak is over half a perfect crystal's. Glassy ones have 0.15 to 0.4 of it, and some lie between.", "The hybrid's gaps of these glasses can miss those of real films by about 2 eV either way. Silica's is 9.9 eV against a measured 8.9 (Afanas'ev and Stesmans, 2000), and MgO's barriers on GaN are 2.3 eV for holes and 0.1 for electrons, against a measured 1.2 and 2.8 (Supardan and colleagues, 2019)."], "quench_ps": 13.8, "partly_crystallised": false, "density_g_cm3": 2.668, "optical_permittivity_zz": 2.455, "gap_ev": {"r2scan": 4.588, "hse06": 5.644, "dielectric_dependent_pbe0": 7.986, "dielectric_dependent_pbe0_with_vibrations": 7.636}, "cations": {"Al": {"anions_around": 4.432, "median_bond_angstrom": 1.804}, "Si": {"anions_around": 4.0, "median_bond_angstrom": 1.631}}, "largest_force_left_ev_angstrom": 0.034, "structure_from_learned_potential": {"lattice_angstrom": [[11.651, 0.0, 0.0], [0.0, 11.651, 0.0], [0.0, 0.0, 11.651]], "sites_fractional": [["Al", 0.1617, 0.4565, 0.9422], ["O", 0.6353, 0.7521, 0.6749], ["O", 0.5681, 0.0358, 0.9899], ["O", 0.8139, 0.1001, 0.9703], ["Al", 0.102, 0.0216, 0.8062], ["Al", 0.0259, 0.2986, 0.8488], ["O", 0.7762, 0.8675, 0.513], ["Al", 0.609, 0.8928, 0.9716], ["Al", 0.3144, 0.5999, 0.7101], ["Al", 0.8535, 0.1269, 0.3887], ["Al", 0.3159, 0.4545, 0.4802], ["O", 0.6144, 0.5223, 0.6259], ["O", 0.6588, 0.2951, 0.5736], ["O", 0.9837, 0.6408, 0.3914], ["O", 0.1192, 0.2909, 0.5379], ["Al", 0.7143, 0.8967, 0.2221], ["Al", 0.446, 0.0719, 0.0812], ["O", 0.0096, 0.5078, 0.5656], ["Al", 0.8639, 0.9606, 0.9269], ["Al", 0.1038, 0.4177, 0.648], ["O", 0.0044, 0.7062, 0.1487], ["Al", 0.1689, 0.2513, 0.3942], ["O", 0.051, 0.1442, 0.1036], ["O", 0.2093, 0.7858, 0.0349], ["O", 0.1398, 0.9345, 0.1736], ["O", 0.6293, 0.9218, 0.3418], ["O", 0.2436, 0.4884, 0.6194], ["Si", 0.6742, 0.947, 0.4691], ["O", 0.4417, 0.5633, 0.7977], ["O", 0.1534, 0.8898, 0.7478], ["O", 0.1193, 0.4133, 0.8032], ["O", 0.2742, 0.5491, 0.9608], ["O", 0.8217, 0.4516, 0.3884], ["Al", 0.0395, 0.2967, 0.1397], ["O", 0.1235, 0.3255, 0.009], ["O", 0.8278, 0.813, 0.2583], ["O", 0.7609, 0.2297, 0.3353], ["O", 0.033, 0.775, 0.914], ["O", 0.8907, 0.2775, 0.1448], ["Al", 0.0021, 0.8205, 0.7701], ["Al", 0.2524, 0.9325, 0.0665], ["O", 0.5413, 0.8012, 0.8772], ["O", 0.6084, 0.3559, 0.7894], ["Al", 0.8884, 0.5463, 0.4725], ["Al", 0.5817, 0.4994, 0.7693], ["Al", 0.3768, 0.5281, 0.0716], ["Si", 0.6311, 0.2471, 0.7048], ["Al", 0.8117, 0.3797, 0.0664], ["Al", 0.501, 0.8199, 0.626], ["Al", 0.2725, 0.8411, 0.6664], ["O", 0.6473, 0.6078, 0.8615], ["O", 0.6023, 0.5653, 0.4196], ["O", 0.1015, 0.1676, 0.8602], ["O", 0.175, 0.7035, 0.53], ["O", 0.8002, 0.644, 0.5441], ["O", 0.4397, 0.3829, 0.5512], ["Al", 0.6473, 0.6505, 0.5518], ["O", 0.8626, 0.5229, 0.0676], ["O", 0.9389, 0.1671, 0.5008], ["Al", 0.9076, 0.082, 0.1297], ["Al", 0.6729, 0.1234, 0.0648], ["O", 0.7304, 0.0762, 0.4673], ["O", 0.9847, 0.2927, 0.698], ["O", 0.1637, 0.9908, 0.9509], ["O", 0.2047, 0.6698, 0.7834], ["Al", 0.9553, 0.7555, 0.2931], ["Al", 0.5809, 0.4271, 0.5082], ["O", 0.5724, 0.9496, 0.5657], ["Al", 0.0554, 0.8385, 0.0558], ["Al", 0.8439, 0.7764, 0.605], ["O", 0.299, 0.498, 0.1909], ["O", 0.7451, 0.1843, 0.7544], ["O", 0.3815, 0.5781, 0.4342], ["O", 0.5391, 0.1855, 0.1337], ["Si", 0.022, 0.2038, 0.5992], ["O", 0.3058, 0.308, 0.4079], ["Al", 0.0812, 0.9961, 0.2984], ["O", 0.3988, 0.9337, 0.6737], ["Al", 0.4045, 0.2443, 0.5003], ["Al", 0.1778, 0.4543, 0.2538], ["O", 0.9893, 0.8164, 0.6107], ["Si", 0.489, 0.6498, 0.3942], ["Si", 0.9868, 0.5733, 0.0939], ["O", 0.158, 0.0962, 0.397], ["O", 0.9442, 0.0639, 0.2835], ["Al", 0.468, 0.0582, 0.6084], ["O", 0.3019, 0.1068, 0.0607], ["Al", 0.7853, 0.227, 0.8869], ["Al", 0.7264, 0.3754, 0.3091], ["O", 0.4015, 0.9176, 0.1112], ["Al", 0.0968, 0.8249, 0.5058], ["O", 0.5258, 0.1588, 0.7024], ["Al", 0.1615, 0.1392, 0.0011], ["O", 0.6916, 0.2709, 0.0024], ["O", 0.376, 0.7279, 0.6543], ["O", 0.0968, 0.0931, 0.646], ["O", 0.5928, 0.3455, 0.3786], ["Al", 0.1057, 0.5894, 0.4759], ["O", 0.0653, 0.5702, 0.9773], ["O", 0.8504, 0.7551, 0.7555], ["Al", 0.6445, 0.2086, 0.441], ["O", 0.4522, 0.6646, 0.0459], ["O", 0.6894, 0.4007, 0.1653], ["O", 0.5322, 0.7428, 0.4925], ["O", 0.0483, 0.4782, 0.1771], ["Al", 0.168, 0.685, 0.9268], ["O", 0.1794, 0.4862, 0.3997], ["O", 0.2159, 0.9133, 0.5355], ["O", 0.4735, 0.7123, 0.2742], ["Al", 0.4772, 0.7811, 0.1457], ["O", 0.7433, 0.8724, 0.907], ["O", 0.7522, 0.0391, 0.1637], ["Al", 0.5726, 0.3328, 0.093], ["O", 0.9383, 0.9403, 0.058], ["O", 0.6162, 0.8394, 0.1146], ["O", 0.1291, 0.3045, 0.2623], ["O", 0.4744, 0.4222, 0.0375], ["Al", 0.5046, 0.6587, 0.9033], ["O", 0.0444, 0.8629, 0.3682], ["Al", 0.7058, 0.7475, 0.8116], ["Al", 0.206, 0.0591, 0.5415], ["O", 0.3283, 0.1344, 0.5758], ["O", 0.8921, 0.3274, 0.917], ["O", 0.9572, 0.9676, 0.8105], ["O", 0.5097, 0.1441, 0.4687]]}, "structure_after_r2scan": {"lattice_angstrom": [[11.696, -0.077, -0.115], [-0.077, 11.635, -0.059], [-0.115, -0.059, 11.636]], "sites_fractional": [["Al", 0.162, 0.4584, 0.9425], ["O", 0.6367, 0.7561, 0.6785], ["O", 0.5673, 0.0329, 0.9873], ["O", 0.8113, 0.0953, 0.9656], ["Al", 0.1009, 0.0196, 0.8067], ["Al", 0.0304, 0.2953, 0.8541], ["O", 0.7766, 0.8737, 0.518], ["Al", 0.605, 0.8892, 0.9679], ["Al", 0.3109, 0.6036, 0.7123], ["Al", 0.8513, 0.1278, 0.3864], ["Al", 0.3149, 0.456, 0.4824], ["O", 0.6149, 0.5263, 0.6268], ["O", 0.6588, 0.3003, 0.5716], ["O", 0.982, 0.6419, 0.3921], ["O", 0.1165, 0.2915, 0.5408], ["Al", 0.7159, 0.8963, 0.2211], ["Al", 0.4492, 0.0682, 0.0806], ["O", 0.0092, 0.5084, 0.5661], ["Al", 0.8622, 0.9561, 0.9237], ["Al", 0.1039, 0.4186, 0.6496], ["O", 0.0039, 0.7051, 0.1492], ["Al", 0.1642, 0.2532, 0.396], ["O", 0.0518, 0.1437, 0.1036], ["O", 0.2125, 0.7852, 0.0395], ["O", 0.1426, 0.9371, 0.1774], ["O", 0.6319, 0.92, 0.3406], ["O", 0.2432, 0.4893, 0.6199], ["Si", 0.6743, 0.9491, 0.4695], ["O", 0.4399, 0.5641, 0.7969], ["O", 0.159, 0.8912, 0.7507], ["O", 0.1206, 0.4119, 0.8032], ["O", 0.276, 0.5494, 0.964], ["O", 0.8186, 0.455, 0.3893], ["Al", 0.0389, 0.2962, 0.1372], ["O", 0.1174, 0.3288, 0.0067], ["O", 0.8266, 0.8111, 0.259], ["O", 0.7602, 0.2322, 0.3353], ["O", 0.036, 0.7737, 0.9134], ["O", 0.8905, 0.2698, 0.1427], ["Al", 0.0086, 0.8163, 0.7694], ["Al", 0.257, 0.9305, 0.0746], ["O", 0.5175, 0.8072, 0.8804], ["O", 0.61, 0.361, 0.7882], ["Al", 0.8871, 0.55, 0.474], ["Al", 0.5784, 0.503, 0.7686], ["Al", 0.3798, 0.524, 0.0734], ["Si", 0.6313, 0.2527, 0.7022], ["Al", 0.8137, 0.3748, 0.0649], ["Al", 0.5018, 0.8231, 0.6305], ["Al", 0.276, 0.8488, 0.6662], ["O", 0.6444, 0.6141, 0.8627], ["O", 0.5992, 0.5684, 0.4203], ["O", 0.1067, 0.1629, 0.8642], ["O", 0.1754, 0.7035, 0.5278], ["O", 0.799, 0.6481, 0.5434], ["O", 0.4411, 0.3858, 0.5498], ["Al", 0.6467, 0.6543, 0.5532], ["O", 0.8652, 0.5179, 0.0658], ["O", 0.9383, 0.1639, 0.501], ["Al", 0.9068, 0.0842, 0.1285], ["Al", 0.6736, 0.121, 0.0614], ["O", 0.7283, 0.0798, 0.4656], ["O", 0.9842, 0.286, 0.7027], ["O", 0.1518, 0.98, 0.9604], ["O", 0.2, 0.6651, 0.7868], ["Al", 0.9548, 0.7541, 0.2898], ["Al", 0.5811, 0.4303, 0.5065], ["O", 0.5729, 0.9524, 0.5643], ["Al", 0.0612, 0.8505, 0.0487], ["Al", 0.8477, 0.7803, 0.6034], ["O", 0.3019, 0.4911, 0.1909], ["O", 0.7428, 0.1864, 0.7503], ["O", 0.3787, 0.5796, 0.4342], ["O", 0.5424, 0.1837, 0.1313], ["Si", 0.0215, 0.2017, 0.6012], ["O", 0.3017, 0.3091, 0.4107], ["Al", 0.0787, 0.9967, 0.2994], ["O", 0.4025, 0.9389, 0.6724], ["Al", 0.4042, 0.246, 0.4994], ["Al", 0.1801, 0.4525, 0.2533], ["O", 0.9933, 0.8165, 0.6098], ["Si", 0.4862, 0.6516, 0.3959], ["Si", 0.9886, 0.5727, 0.0942], ["O", 0.1545, 0.098, 0.3987], ["O", 0.9428, 0.0647, 0.2829], ["Al", 0.4694, 0.0608, 0.6037], ["O", 0.3039, 0.098, 0.0582], ["Al", 0.7867, 0.223, 0.8843], ["Al", 0.7248, 0.3765, 0.308], ["O", 0.406, 0.9174, 0.1181], ["Al", 0.0979, 0.8238, 0.5037], ["O", 0.5242, 0.1658, 0.6973], ["Al", 0.1613, 0.129, 0.0055], ["O", 0.6925, 0.2677, 0.9982], ["O", 0.3737, 0.7326, 0.6598], ["O", 0.098, 0.0922, 0.6468], ["O", 0.5922, 0.3477, 0.376], ["Al", 0.1045, 0.588, 0.4748], ["O", 0.0665, 0.5701, 0.9787], ["O", 0.8567, 0.7512, 0.7532], ["Al", 0.6436, 0.2112, 0.4387], ["O", 0.4572, 0.6597, 0.0496], ["O", 0.6928, 0.3981, 0.1625], ["O", 0.5296, 0.7441, 0.4971], ["O", 0.0497, 0.477, 0.1774], ["Al", 0.1686, 0.6846, 0.9306], ["O", 0.1778, 0.4856, 0.3995], ["O", 0.2156, 0.9152, 0.5361], ["O", 0.472, 0.7148, 0.2766], ["Al", 0.4803, 0.7799, 0.1468], ["O", 0.7387, 0.8667, 0.9032], ["O", 0.7525, 0.0387, 0.1618], ["Al", 0.5751, 0.3301, 0.089], ["O", 0.9362, 0.9405, 0.0564], ["O", 0.618, 0.8376, 0.1118], ["O", 0.1283, 0.3032, 0.2616], ["O", 0.4753, 0.4185, 0.0368], ["Al", 0.501, 0.6623, 0.9042], ["O", 0.0431, 0.8633, 0.3674], ["Al", 0.7167, 0.7415, 0.8085], ["Al", 0.2049, 0.0611, 0.5418], ["O", 0.3295, 0.1354, 0.5731], ["O", 0.8946, 0.3222, 0.9178], ["O", 0.9574, 0.9627, 0.8094], ["O", 0.5083, 0.1469, 0.4647]]}, "run_times": ["r²SCAN and HSE06 on the channel's crystal in our DFT code (8 atoms): 8 s on 16 vCPUs (Intel Xeon).", "melt and quench of the insulator on the channel with PET-MAD, 10 runs (292 atoms): 737 to 6,252 s each on 16 vCPUs (AMD EPYC, Intel Xeon).", "r²SCAN relaxation of the stack in our DFT code, 10 runs (388 atoms): 120 to 407 s each on 16 vCPUs (AMD EPYC, Intel Xeon).", "melt, quench and vibrations of the glass with PET-MAD, on its energy's gradient, 6 runs (125 atoms): 4,463 to 4,611 s each on 4 vCPUs (AMD EPYC).", "r²SCAN relaxation of the glass in our DFT code, 6 runs (125 atoms): 143 to 1,448 s each on 16 vCPUs (AMD EPYC, Intel Xeon).", "levels of the glass in our DFT code, once with HSE06 and twice with dielectric-dependent PBE0, 6 runs (125 atoms): 157 to 767 s each on 16 vCPUs (AMD EPYC, Intel Xeon)."]}